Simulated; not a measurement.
{"formula": "YPd3", "space_group": "Pm-3m", "property": "plasma frequency and Fermi velocity", "method": {"name": "r²SCAN", "program": "The DFT code and BoltzTraP2 26.3.1", "known_error": "In our tests on 28 metals, its plasma frequencies missed the measured ones by 13% in the median and were mostly too high, most of all in the magnets Fe and FeSn, at 1.7 and 2.6 times the measured."}, "notes": ["BoltzTraP2 interpolated the bands from 140 irreducible k-points. The sums over the Fermi surface are at 300 K, without spin–orbit coupling. The plasma frequency is Drude's, unscreened. All electrons are taken to have one mean free path λ, which isn't calculated. Correlations that make electrons heavier are left out."], "structure": {"cell": {"a": 4.095}, "sites": [["Y", "1a", 0, 0, 0], ["Pd", "3c", 0, 0.5, 0.5]], "relaxed_in": "r²SCAN", "starting_structure": "a measured one from the Crystallography Open Database"}, "values": {"plasma_frequency_eV": 4.7, "rms_fermi_velocity_1e5_m_per_s": 7.14, "resistivity_times_mean_free_path_1e-16_ohm_m2": 16.6}, "ground_state": {"method": "r²SCAN", "program": "dft", "energy_above_hull_meV_per_atom": 0, "magnetic_order": "none"}, "run_times": {"this_property": ["r²SCAN single point with band energies, 3 runs (4 atoms, 686 k-points): from 4 s (bands at 56 k-points) to 7 s (bands at 140 k-points) on 4 vCPUs, summing to 16 s.", "BoltzTraP2, band interpolation and Boltzmann transport, 2 runs (4 atoms): 11 s (4 bands, 56 irreducible k-points) and 13 s (5 bands, 140 irreducible k-points) on 4 vCPUs (Intel Xeon).", "Together these used 2.7 vCPU-minutes."]}}